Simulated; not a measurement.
{"formula": "La3ScAu2", "space_group": "Ibam", "property": "Bader charges", "method": {"name": "r²SCAN, with Bader's analysis of the density", "program": "our DFT code", "known_error": "In our tests on over 100 crystals, our DFT code's and VASP's mean charges of an element differed by 0.01 e in the median, and by about 0.3 e at most, in perchlorates, where our DFT code's match a calculation with all the electrons."}, "notes": ["A Bader charge is not an oxidation state: in a salt it's usually smaller, and in an alloy it also counts how the atoms share the space.", "Our own script averages the atoms' charges, and gives any maximum of the density on a bond between two like atoms of a non-metal or metalloid to those atoms.", "Electrons between the atoms, as in an electride, count as an atom's unless the density has a maximum there.", "The values leave out spin–orbit coupling."], "structure": {"cell": {"a": 7.107, "b": 14.444, "c": 6.949}, "sites": [["La", "4a", 0, 0, 0.25], ["La", "8j", 0.2126, 0.3093, 0], ["Sc", "4b", 0.5, 0, 0.25], ["Au", "8j", 0.217, 0.6069, 0]], "relaxed_in": "r²SCAN", "starting_structure": "a calculated one from the Alexandria database"}, "values": {"mean_charges_e": {"La": 1.14, "Sc": 1.48, "Au": -2.45}, "mean_basin_volumes_Å3": {"La": 28.3, "Sc": 12.8, "Au": 40.4}}, "ground_state": {"method": "r²SCAN", "program": "our DFT code", "energy_above_hull_meV_per_atom": 51, "magnetic_order": "none"}, "run_times": {"this_property": ["Our DFT code, r²SCAN single point with Bader charges (12 atoms, 245 k-points): 9 s on 16 vCPUs (AMD EPYC)."]}}